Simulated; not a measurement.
{"formula": "GaP", "space_group": "F-43m", "property": "the optical frequencies, with the atoms that move in each", "method": {"name": "lattice dynamics at Γ, starting from the crystal as relaxed in vdW-DF2", "program": "VASP 6.6.1", "run_in": "vdW-DF2", "as_run": ["VASP calculated the vibrations at Γ from displacements in vdW-DF2, for the relaxed crystal."], "in_general": "The harmonic frequencies at the zone centre of the primitive cell are calculated in the ground state's own method and magnetic order, for a metal or an insulator. They leave out the longitudinal shift, anharmonicity and the rest of the zone, so they can't show that a crystal is stable. Against 15 or more crystals' measurements, r²SCAN's and HSE06's highest frequency was typically 2 or 3% off, more if soft. Our DFT code gives the force constants, or VASP the forces on displaced atoms, from which our own scripts take them. The scripts impose the crystal's symmetry and the acoustic sum rule, and find the modes."}, "notes": ["VASP calculated the vibrations at Γ from displacements in vdW-DF2, for the relaxed crystal."], "structure": {"cell": {"a": 5.633}, "sites": [["Ga", "4a", 0, 0, 0], ["P", "4c", 0.25, 0.25, 0.25]], "relaxed_in": "vdW-DF2", "starting_structure": "a measured one from the Crystallography Open Database"}, "values": {"lowest_optical_vibration_at_Γ_in_cm⁻¹": 320, "highest_vibration_at_Γ_without_the_longitudinal_shift_in_cm⁻¹": 320}, "notes_on_the_results": {"notes": ["Optical vibrations at Γ in cm⁻¹: 320 (×3). Its kinetic energy is 69% P and 31% Ga. In a polar crystal these are the transverse frequencies.", "Each element's frequency in cm⁻¹, if one of its atoms moved in every primitive cell, all in step, with the other atoms held, as a root mean square over sites and directions: Ga 177 and P 266. That leaves out the forces between an atom and its own copies, the nearest 4.0 Å away, so an atom that moved alone could be far faster. The root mean square of all the frequencies at Γ, with the three acoustic ones as zero, is 226 cm⁻¹."]}, "run_times": {"this_calculation": ["VASP, vdW-DF2 forces in one displaced cell for Γ phonons, 2 runs (2 atoms, 1,024 k-points): 28 to 32 s each on 16 vCPUs."]}}